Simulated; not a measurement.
{"material": "Co(0001) on TiO₂-ended BaTiO₃(001) (cubic perovskite structure)", "family": "metal films on oxides and halides", "design": {"metal": "Co(0001)", "substrate": "BaTiO3(001):TiO2"}, "interface": "Co(0001) on TiO₂-ended BaTiO₃(001) (cubic perovskite structure)", "metal_structure": "hcp", "model": "A clean film on a clean face, at 0 K. It is strained to a common cell with at least six of its atoms to a layer, and never to a smaller one or a multiple of that, even where the two lattices match, so it usually meets the face at many different sites. The work of adhesion is the work to part them, or twice the metal's surface energy if that is less. The contact angle follows from it by the Young–Dupré equation.", "method": "r²SCAN+rVV10 with PAW at 450 eV, in the DFT code. The learned potential PET-MAD searched for the face's reconstruction and the film's placing, and DFT relaxed the lowest that it found, with the ceramic's lower half held and the film's outer layers rigid. There is no dipole correction. Each material's crystal and surface energy, and an insulator's band edges, were calculated once beforehand, and aren't among this design's timed runs.", "check_against_measurements": {"summary": "The work of adhesion was compared with published wetting, mostly read at second hand (Harding 1970, Ogino 1973, Li 1992, Gladkikh 2015, and others). Nearly all is of liquid drops, whose works were divided by 0.78, the median ratio of the liquids' measured tensions to the calculated surface energies. On 46 pairs, changes were 0.73 J/m² off, against 0.84 for predicting none, but changes of substrate alone were no better than predicting none, and Fe, Co and Ni on silica came out about 1 J/m² too low. So the least change is supported only for a change of metal. A single contact angle, fitted to all pairs, does better, at 0.60. Pairs that reacted in the laboratory were left out, though some are allowed here, such as Ti on MgO. The angle was not scored, and the height and the barrier are unchecked. Three pairs that were found later, on Y₂O₃ and BaTiO₃, were missed by 0.4 to 0.6 J/m², and leave those figures nearly as they are. Only 16 of the listed crystals were compared, so the rest are unchecked, as are films of Sb, Bi and compounds.", "properties": {"work of adhesion": {"bar": "missed, with an error in a change of 0.73 J/m² where at most 0.45 was allowed, and 73% of signs right where 80% were needed", "least_change_taken_as_resolved": "0.8 J/m²"}}, "failed": {"a work of adhesion's change between two substrates": "an error in a change of 0.68 J/m², against a bar of 0.45 and 0.60 for predicting no change"}}, "warnings": ["A barrier below about 1 eV may be no barrier at all, since r²SCAN's Fermi level stops near its own conduction edge, which lies up to 0.8 eV below HSE06's.", "The pair was screened for reactions by a potential with no spin, which can miss this metal's.", "There is no Hubbard U, and no spin unless the metal is a magnet, so electrons that pass to the oxide's cations are poorly described."], "work_of_adhesion_J_per_m2": 1.71, "work_to_part_J_per_m2": 1.71, "work_to_part_before_sides_relax_J_per_m2": 2.26, "work_to_part_by_PET_MAD_J_per_m2": 1.89, "given_back_as_sides_relax_J_per_m2": {"film": 0.25, "ceramic": 0.31}, "contact_angle_degrees": 109, "metal_surface_energy_J_per_m2": 2.55, "ceramic_surface_energy_mean_of_both_faces_J_per_m2": 1.28, "first_layer_above_highest_ceramic_atom_angstrom": 1.91, "first_layer_to_nearest_ceramic_atom": {"Co–Ba": {"least_angstrom": 4.07, "mean_angstrom": 4.4, "film_atoms": 15, "film_atoms_near_the_least": 9, "near_means_within_angstrom": 0.35}, "Co–O": {"least_angstrom": 2.02, "mean_angstrom": 2.29, "film_atoms": 15, "film_atoms_near_the_least": 12, "near_means_within_angstrom": 0.35}, "Co–Ti": {"least_angstrom": 2.38, "mean_angstrom": 2.72, "film_atoms": 15, "film_atoms_near_the_least": 10, "near_means_within_angstrom": 0.35}}, "in_the_top_angstrom_of_a_cell_of_the_bare_face": "2 O and 1 Ti", "area_angstrom2": 79.3, "film_principal_strains": [0.022, -0.0166], "angle_as_laid_between_film_shortest_in_plane_bond_and_face_shortest_repeat_degrees": 12.5, "k_mesh": [3, 3, 1], "electron_barrier_with_HSE06_edges_eV": 0.18, "ceramic_HSE06_gap_on_its_mesh_eV": 3.25, "barrier_range_over_the_middle_atoms_eV": 0.44, "barrier_definition": "The bulk's HSE06 conduction edge, lined up on the electrostatic potential at the slab's middle atoms, less the slab's r²SCAN+rVV10 Fermi level. The range is the span of those atoms' line-ups. That span is between single sites of a thin, relaxed slab, and isn't the mean's error. In 173 test designs the innermost atoms alone moved the mean by at most about 0.25 eV.", "bulk_HSE06_and_r2SCAN_edges_seconds_on_16_CPUs": 14, "structure_relaxed_by_PET_MAD": {"cell_angstrom": [[3.982, 7.965, 0.0], [-7.965, 3.982, 0.0], [0.0, 0.0, 28.832]], "elements": ["Ba", "Ba", "Ba", "Ba", "Ba", "O", "O", "O", "O", "O", "Ti", "Ti", "Ti", "Ti", "Ti", "O", "O", "O", "O", "O", "O", "O", "O", "O", "O", "Ba", "Ba", "Ba", "Ba", "Ba", "O", "O", "O", "O", "O", "Ti", "Ti", "Ti", "Ti", "Ti", "O", "O", "O", "O", "O", "O", "O", "O", "O", "O", "Ba", "Ba", "Ba", "Ba", "Ba", "O", "O", "O", "O", "O", "Ti", "Ti", "Ti", "Ti", "Ti", "O", "O", "O", "O", "O", "O", "O", "O", "O", "O", "Co", "Co", "Co", "Co", "Co", "Co", "Co", "Co", "Co", "Co", "Co", "Co", "Co", "Co", "Co", "Co", "Co", "Co", "Co", "Co", "Co", "Co", "Co", "Co", "Co", "Co", "Co", "Co", "Co", "Co", "Co", "Co", "Co", "Co", "Co", "Co", "Co", "Co", "Co", "Co", "Co", "Co", "Co", "Co", "Co", "Co", "Co", "Co", "Co", "Co", "Co", "Co", "Co", "Co", "Co", "Co", "Co", "Co", "Co", "Co"], "positions_angstrom": [[-3.976, 3.989, 5.522], [-3.976, 7.972, 5.522], [-7.959, 3.989, 5.522], [0.006, 3.989, 5.522], [0.006, 7.972, 5.522], [-1.995, 5.97, 5.5], [-1.995, 9.952, 5.5], [-5.978, 5.97, 5.5], [1.987, 5.97, 5.5], [-1.995, 1.987, 5.5], [-1.978, 5.988, 7.386], [-1.978, 9.97, 7.386], [-5.96, 5.988, 7.386], [2.004, 5.988, 7.386], [-1.978, 2.006, 7.386], [-3.99, 5.969, 7.413], [-3.99, 9.952, 7.413], [-0.008, 1.987, 7.413], [-0.008, 5.969, 7.413], [-0.008, 9.952, 7.413], [-1.995, 3.974, 7.413], [-1.995, 7.957, 7.413], [-5.978, 3.974, 7.413], [-5.978, 7.957, 7.413], [1.987, 7.957, 7.413], [-3.982, 3.982, 9.457], [-3.982, 7.965, 9.457], [0.0, 0.0, 9.457], [-0.0, 3.982, 9.457], [-0.0, 7.965, 9.457], [-1.991, 5.974, 9.457], [-1.991, 9.956, 9.457], [-5.974, 5.974, 9.457], [1.991, 5.974, 9.457], [-1.991, 1.991, 9.457], [-2.038, 5.922, 11.415], [-2.042, 9.912, 11.382], [-6.034, 5.917, 11.408], [1.936, 5.909, 11.386], [-2.052, 1.942, 11.412], [-3.924, 6.002, 11.471], [-3.939, 9.979, 11.441], [0.034, 2.007, 11.466], [0.053, 5.998, 11.471], [-3.946, 2.018, 11.467], [-1.964, 4.026, 11.46], [-1.96, 8.014, 11.476], [-5.943, 4.023, 11.452], [2.008, 4.027, 11.452], [2.008, 8.012, 11.476], [-3.941, 3.992, 13.472], [-3.98, 7.956, 13.425], [-3.999, 11.953, 13.417], [-0.044, 3.974, 13.478], [0.001, 7.959, 13.466], [-1.936, 5.965, 13.509], [-2.016, 10.008, 13.471], [-5.964, 5.99, 13.427], [2.046, 5.957, 13.484], [-2.02, 2.025, 13.512], [-2.033, 6.087, 15.53], [-1.963, 10.003, 15.38], [-5.981, 5.975, 15.382], [1.982, 5.952, 15.406], [-1.949, 1.912, 15.531], [-3.961, 6.126, 15.43], [-3.96, 9.952, 15.771], [-0.005, 1.827, 15.437], [0.066, 5.953, 15.557], [-4.029, 2.005, 15.548], [-1.983, 3.974, 15.791], [-2.016, 8.04, 15.469], [-5.84, 4.048, 15.477], [1.891, 3.925, 15.481], [2.043, 7.902, 15.49], [2.351, 7.59, 17.392], [1.626, 9.81, 17.791], [-0.63, 10.21, 17.416], [-3.246, 10.788, 17.45], [3.147, 11.728, 17.448], [0.861, 12.14, 17.45], [-1.553, 12.461, 17.342], [4.039, 9.427, 17.334], [4.601, 13.626, 17.424], [2.345, 14.038, 17.791], [-0.055, 14.451, 17.328], [5.59, 11.433, 17.343], [4.008, 15.888, 17.652], [1.704, 16.306, 17.379], [-0.643, 16.935, 17.404], [3.759, 7.925, 19.333], [3.066, 10.272, 19.439], [0.488, 10.847, 19.464], [-1.865, 11.292, 19.353], [4.55, 12.131, 19.342], [2.144, 12.549, 19.477], [-0.253, 13.154, 19.314], [-2.573, 13.722, 19.288], [6.165, 13.962, 19.327], [3.784, 14.506, 19.496], [1.263, 15.09, 19.435], [-1.042, 15.575, 19.303], [1.375, 8.328, 19.484], [-1.058, 8.943, 19.411], [0.559, 17.426, 19.393], [2.397, 7.417, 21.329], [1.601, 9.807, 21.329], [-0.789, 10.338, 21.329], [-3.178, 10.869, 21.329], [3.194, 11.665, 21.329], [0.804, 12.196, 21.329], [-1.585, 12.727, 21.329], [3.99, 9.276, 21.329], [4.786, 13.524, 21.329], [2.397, 14.055, 21.329], [0.008, 14.586, 21.329], [5.583, 11.134, 21.329], [3.99, 15.913, 21.329], [1.601, 16.444, 21.329], [-0.789, 16.975, 21.329], [3.725, 7.86, 23.332], [2.928, 10.249, 23.332], [0.539, 10.78, 23.332], [-1.851, 11.311, 23.332], [4.521, 12.108, 23.332], [2.132, 12.639, 23.332], [-0.258, 13.17, 23.332], [-2.647, 13.701, 23.332], [6.114, 13.966, 23.332], [3.725, 14.497, 23.332], [1.335, 15.028, 23.332], [-1.054, 15.559, 23.332], [1.335, 8.391, 23.332], [-1.054, 8.922, 23.332], [0.539, 17.418, 23.332]]}, "structure_relaxed_by_DFT": {"cell_angstrom": [[3.982, 7.965, 0.0], [-7.965, 3.982, 0.0], [0.0, 0.0, 28.832]], "elements": ["Ba", "Ba", "Ba", "Ba", "Ba", "O", "O", "O", "O", "O", "Ti", "Ti", "Ti", "Ti", "Ti", "O", "O", "O", "O", "O", "O", "O", "O", "O", "O", "Ba", "Ba", "Ba", "Ba", "Ba", "O", "O", "O", "O", "O", "Ti", "Ti", "Ti", "Ti", "Ti", "O", "O", "O", "O", "O", "O", "O", "O", "O", "O", "Ba", "Ba", "Ba", "Ba", "Ba", "O", "O", "O", "O", "O", "Ti", "Ti", "Ti", "Ti", "Ti", "O", "O", "O", "O", "O", "O", "O", "O", "O", "O", "Co", "Co", "Co", "Co", "Co", "Co", "Co", "Co", "Co", "Co", "Co", "Co", "Co", "Co", "Co", "Co", "Co", "Co", "Co", "Co", "Co", "Co", "Co", "Co", "Co", "Co", "Co", "Co", "Co", "Co", "Co", "Co", "Co", "Co", "Co", "Co", "Co", "Co", "Co", "Co", "Co", "Co", "Co", "Co", "Co", "Co", "Co", "Co", "Co", "Co", "Co", "Co", "Co", "Co", "Co", "Co", "Co", "Co", "Co", "Co"], "positions_angstrom": [[-3.976, 3.989, 5.522], [-3.976, 7.972, 5.522], [-7.959, 3.989, 5.522], [0.006, 3.989, 5.522], [0.006, 7.972, 5.522], [-1.995, 5.97, 5.5], [-1.995, 9.952, 5.5], [-5.978, 5.97, 5.5], [1.987, 5.97, 5.5], [-1.995, 1.987, 5.5], [-1.978, 5.988, 7.386], [-1.978, 9.97, 7.386], [-5.96, 5.988, 7.386], [2.004, 5.988, 7.386], [-1.978, 2.006, 7.386], [-3.99, 5.969, 7.413], [-3.99, 9.952, 7.413], [-0.008, 1.987, 7.413], [-0.008, 5.969, 7.413], [-0.008, 9.952, 7.413], [-1.995, 3.974, 7.413], [-1.995, 7.957, 7.413], [-5.978, 3.974, 7.413], [-5.978, 7.957, 7.413], [1.987, 7.957, 7.413], [-3.982, 3.982, 9.457], [-3.982, 7.965, 9.457], [0.0, 0.0, 9.457], [0.0, 3.982, 9.457], [0.0, 7.965, 9.457], [-1.991, 5.974, 9.457], [-1.991, 9.956, 9.457], [-5.974, 5.974, 9.457], [1.991, 5.974, 9.457], [-1.991, 1.991, 9.457], [-2.035, 5.928, 11.426], [-2.033, 9.919, 11.382], [-6.02, 5.935, 11.39], [1.942, 5.922, 11.38], [-2.042, 1.944, 11.425], [-3.94, 6.002, 11.46], [-3.94, 9.984, 11.434], [0.035, 2.012, 11.458], [0.049, 5.998, 11.453], [-3.955, 2.018, 11.447], [-1.966, 4.024, 11.456], [-1.967, 8.015, 11.461], [-5.947, 4.032, 11.452], [2.01, 4.022, 11.434], [2.008, 8.004, 11.46], [-3.95, 3.986, 13.465], [-3.964, 7.975, 13.444], [-3.989, 11.959, 13.44], [-0.034, 3.984, 13.473], [-0.015, 7.98, 13.464], [-1.938, 5.982, 13.462], [-1.998, 10.007, 13.449], [-5.962, 6.033, 13.432], [2.043, 5.951, 13.432], [-2.024, 2.013, 13.46], [-2.045, 6.024, 15.481], [-1.952, 9.996, 15.351], [-5.95, 5.981, 15.328], [1.938, 6.023, 15.315], [-1.946, 1.981, 15.478], [-3.958, 6.066, 15.421], [-3.945, 9.987, 15.637], [-0.0, 1.922, 15.422], [0.076, 5.938, 15.488], [-4.044, 2.008, 15.526], [-1.993, 3.976, 15.624], [-2.012, 8.022, 15.462], [-5.891, 4.077, 15.447], [2.041, 3.969, 15.59], [2.022, 7.922, 15.446], [2.337, 7.549, 17.484], [1.565, 9.779, 17.803], [-0.726, 10.223, 17.578], [-3.287, 10.762, 17.538], [3.114, 11.686, 17.541], [0.834, 12.104, 17.552], [-1.673, 12.53, 17.508], [3.994, 9.395, 17.398], [4.654, 13.571, 17.555], [2.371, 14.026, 17.818], [-0.042, 14.403, 17.46], [5.557, 11.241, 17.563], [3.97, 15.87, 17.713], [1.608, 16.25, 17.432], [-0.827, 16.937, 17.3], [3.749, 7.877, 19.451], [3.005, 10.233, 19.516], [0.506, 10.782, 19.582], [-1.861, 11.262, 19.497], [4.537, 12.121, 19.513], [2.128, 12.562, 19.56], [-0.261, 13.143, 19.468], [-2.608, 13.681, 19.435], [6.17, 13.944, 19.392], [3.768, 14.46, 19.61], [1.292, 15.032, 19.542], [-1.03, 15.54, 19.446], [1.374, 8.333, 19.593], [-1.077, 8.892, 19.517], [0.547, 17.378, 19.432], [2.345, 7.369, 21.555], [1.549, 9.759, 21.555], [-0.841, 10.29, 21.555], [-3.23, 10.821, 21.555], [3.142, 11.617, 21.555], [0.752, 12.148, 21.555], [-1.637, 12.679, 21.555], [3.938, 9.228, 21.555], [4.734, 13.476, 21.555], [2.345, 14.007, 21.555], [-0.044, 14.538, 21.555], [5.531, 11.086, 21.555], [3.938, 15.865, 21.555], [1.549, 16.396, 21.555], [-0.841, 16.927, 21.555], [3.673, 7.812, 23.559], [2.876, 10.201, 23.559], [0.487, 10.732, 23.559], [-1.903, 11.263, 23.559], [4.469, 12.06, 23.559], [2.08, 12.591, 23.559], [-0.31, 13.122, 23.559], [-2.699, 13.653, 23.559], [6.062, 13.918, 23.559], [3.673, 14.449, 23.559], [1.283, 14.98, 23.559], [-1.106, 15.511, 23.559], [1.283, 8.343, 23.559], [-1.106, 8.874, 23.559], [0.487, 17.37, 23.559]]}, "run_times": ["search of a film's placings with PET-MAD (135 atoms): 185 s on 16 vCPUs (AMD EPYC).", "r²SCAN+rVV10 relaxation of a slab (135 atoms): 1,416 s on 60 vCPUs (Intel Xeon).", "r²SCAN+rVV10 relaxation of a slab, 4 runs (60 to 75 atoms): 65 to 1,360 s each on 16 vCPUs (AMD EPYC).", "r²SCAN+rVV10 levels of a slab (135 atoms): 156 s on 60 vCPUs (Intel Xeon)."]}